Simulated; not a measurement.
{"formula": "WRu3", "space_group": "Pmm2", "property": "surface energy and work function", "of": {"face": "(0 1 1)", "terminations": ["Ru, with Ru at 1.12 Å and W at 1.63 Å beneath it as cut", "Ru, with W at 1.07 Å beneath it as cut"]}, "method": {"name": "r²SCAN on a slab", "program": "dft", "known_error": "In our r²SCAN tests, work functions were 0.2 eV too low on average and up to 0.7 (37 faces of 16 crystals), and five elements' mean surface energies within 21% of measurement; compounds' are untested."}, "notes": ["The surface stress is rough: in our test on one face of a metal, it went from 0.8 to 1.9 N/m with the mesh and the thickness.", "The cut breaks 28.3 Ru–Ru (2.67 to 2.75 Å) and 28.3 W–Ru (2.68 to 2.69 Å) bonds per nm², for the two new faces together.", "The slab's two sides differ, so its energy and stress are their means, and any pair of numbers is in the order of the terminations.", "The slab is bare and stoichiometric. A learned potential (PET-OMat) chose its cut and starting positions, from which r²SCAN relaxed it, with its middle held. A reconstruction may have been missed, and no other thickness was tried.", "The values leave out spin–orbit coupling."], "caution": "The crystal's structure or ground state is in some doubt; see the notes after the results.", "values": {"mean_surface_energy_J_per_m2": 3.26, "work_function_eV": [4.45, 4.52], "mean_tensile_surface_stress_averaged_over_directions_N_per_m": 4.1, "outer_atoms_move_out_from_slab_middle_A": [{"Ru": -0.15}, {"Ru": -0.15}]}, "structure": {"cell": {"a": 2.76, "b": 4.34, "c": 4.704}, "sites": [["W", "1a", 0, 0, 0], ["Ru", "1b", 0, 0.5, 0.3389], ["Ru", "1c", 0.5, 0, 0.4891], ["Ru", "1d", 0.5, 0.5, 0.8341]], "relaxed_in": "r²SCAN", "starting_structure": "a calculated one from the Alexandria database", "slab": {"atoms": 20, "thickness_A": 15.9, "surface_cell": {"a": 2.76, "b": 6.4, "gamma": 90.0}}}, "ground_state": {"method": "r²SCAN", "program": "dft", "energy_above_hull_meV_per_atom": 40, "magnetic_order": "none"}, "notes_on_the_results": {"notes": ["Another cut of this face gives 3.26 J/m², as the mean of its two sides.", "The remaining notes are on the crystal's structure and ground state.", "The crystal lies 40 meV per atom above another structure of this formula, one from the Materials Project in space group P6_3/mmc."]}, "run_times": {"this_property": ["The learned potential PET-OMat, first guess at the structure, which DFT may not use (4 atoms): 13 s on 4 vCPUs (AMD EPYC).", "The learned potential PET-OMat, screening and relaxations of candidate slabs, 3 runs (at most 112 atoms): from 21 s (1 face) to 86 s (12 faces) on 16 vCPUs (AMD EPYC), summing to 2.2 min.", "r²SCAN relaxation in a fixed cell, 4 runs (cell with vacuum): from 20 s (12 atoms, 126 k-points, 6 steps) to 89 s (40 atoms, 42 k-points, 5 steps) on 16 vCPUs (AMD EPYC), summing to 3.0 min.", "r²SCAN single point, 4 runs: from 27 s (8 atoms, 2,100 k-points) to 1.9 min (40 atoms, 100 k-points, cell with vacuum) on 16 vCPUs (AMD EPYC), summing to 3.7 min.", "r²SCAN single point, 4 runs: from 29 s (4 atoms, 3,780 k-points) to 39 s (12 atoms, 260 k-points, cell with vacuum) on 4 vCPUs (AMD EPYC), summing to 2.2 min.", "Together these used 2.5 vCPU-hours.", "These runs were for 4 cuts of its faces together."]}}